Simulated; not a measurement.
{"formula": "K3AgCr2O8", "space_group": "P-3m1", "property": "orbital make-up of the electronic states", "method": {"name": "r²SCAN, with Löwdin's projections of the states", "program": "our DFT code", "known_error": "In our tests on 61 crystals, our DFT code and VASP agreed within 0.05 eV on a centre and 1 point on a share nine times in ten, but another choice of orbitals often changes a share by 10 to 60% of itself, and typically moves a centre by 0.1 eV, or by 0.3 for an early metal's d and 0.7 for a metal's p."}, "notes": ["Our DFT code projects the states on free atoms' orbitals, made orthogonal by Löwdin's method, and our own script averages over energy, so counts and shares are approximate.", "A shell's centre is the mean energy of the middle 80% of its filled states, over all its element's atoms, and its marks are the means around their 10% and 90% points. Its count includes its share of the bonds, so a formally empty shell has one too.", "What a shell has below the lowest energy that is counted, as in the 2s bands of N, O and F, is left out, so its count can be short.", "Energies are from the valence-band top, and states are counted down to −12 eV, or −17 for K 3p. A shell may have gaps between its marks, so its centre is a mean and needn't be a level. Weight in a distant band can pull a mark far out, and the centre too.", "The shares of the highest filled and the lowest empty state are means over any states that are degenerate with them. Those within 0.3 eV can differ, since a flatter band nearby can outweigh that state.", "The rest of the states lies in shells that aren't named, such as most elements' outer s, or in no orbital, as between the atoms. Most metals' empty p shells aren't projected on, so their neighbours' counts and shares take in part of that weight.", "The remaining notes are on the crystal's structure and ground state.", "The gap in r²SCAN is typically 20 to 30% too narrow, by our tests."], "structure": {"cell": {"a": 5.814, "c": 7.528}, "sites": [["K", "1a", 0, 0, 0], ["K", "2d", "1/3", "2/3", 0.341], ["Ag", "1b", 0, 0, 0.5], ["Cr", "2d", "1/3", "2/3", 0.7815], ["O", "2d", "1/3", "2/3", 0.9966], ["O", "6i", 0.1797, 0.8203, 0.7038]], "relaxed_in": "r²SCAN", "starting_structure": "a calculated one, made by putting other elements into a structure from the Materials Project or the Crystallography Open Database and relaxing it with the learned potential PET-OMat"}, "values": {"filled_shells": {"K 3p": {"electrons_per_atom": 6.0, "centre_eV": -11.92, "lower_mark_eV": -12.0, "upper_mark_eV": -11.7}, "Ag 4d": {"electrons_per_atom": 9.8, "centre_eV": -1.26, "lower_mark_eV": -3.5, "upper_mark_eV": -0.1}, "Cr 3d": {"electrons_per_atom": 3.9, "centre_eV": -4.22, "lower_mark_eV": -4.7, "upper_mark_eV": -3.0}, "O 2p": {"electrons_per_atom": 4.8, "centre_eV": -2.67, "lower_mark_eV": -4.5, "upper_mark_eV": -0.9}}, "shares_within_0.3_eV_of_the_valence_band_top_percent": {"Ag 4d": 62, "O 2p": 28, "Cr 3d": 6, "the rest": 5}, "shares_within_0.3_eV_of_the_conduction_band_bottom_percent": {"Cr 3d": 53, "O 2p": 38, "Ag 4d": 1, "the rest": 8}, "shares_of_the_highest_filled_state_percent": {"Ag 4d": 58, "O 2p": 32, "Cr 3d": 5, "the rest": 4}, "shares_of_the_lowest_empty_state_percent": {"Cr 3d": 53, "O 2p": 34, "the rest": 12}}, "ground_state": {"method": "r²SCAN", "program": "our DFT code", "energy_above_hull_meV_per_atom": 0, "magnetic_order": "none"}, "notes_on_the_results": {"notes": ["The highest energy at which K 3p holds most of the states is −11.64 eV, and the next band begins 6.65 eV above that."]}, "run_times": {"this_property": ["Our DFT code, r²SCAN single point with density of states (14 atoms, 100 k-points, 968-point k-mesh for the density of states): 22 s on 16 vCPUs (Intel Xeon)."]}}